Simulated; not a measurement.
{"formula": "NbHTeS", "space_group": "R3m", "property": "electric field gradients and quadrupole couplings", "method": {"name": "r²SCAN+rVV10", "program": "dft", "known_error": "In our tests on 74 crystals, 83 quadrupole couplings of various elements lay typically 10% from the measured ones, and within 25% four times in five, though small ones can be far off."}, "notes": ["The gradients are for atoms at rest. Vzz is the tensor's principal value of largest size. A coupling is the size of eQVzz/h, for the isotope's tabulated quadrupole moment Q (Stone, IAEA, INDC(NDS)-0833, 2021).", "Spin–orbit coupling is left out, which can move the gradients at and beside Te. In our tests it moved some heavy elements' by next to nothing, and Bi's in Bi₂Se₃ by over half.", "Our tests had no ²H.", "The remaining notes are on the crystal's structure and ground state.", "The gap in r²SCAN+rVV10 is typically 20 to 30% too narrow, by our tests.", "With spin–orbit coupling a gap in r²SCAN+rVV10 is usually too narrow, so it needn't be nearer the real one than the gap without."], "values": {"sites": {"Nb": {"Vzz_1e21_V_per_m2": -2.09, "asymmetry": 0.0, "Vzz_axis": "along c", "isotope": "93Nb", "quadrupole_coupling_size_MHz": 16.2, "highest_NQR_line_MHz": 2.7}, "H": {"Vzz_1e21_V_per_m2": -0.65, "asymmetry": 0.0, "isotope": "2H", "quadrupole_coupling_size_MHz": 0.045, "highest_NQR_line_MHz": 0.034}, "Te": {"Vzz_1e21_V_per_m2": -7.49, "asymmetry": 0.0}, "S": {"Vzz_1e21_V_per_m2": -2.16, "asymmetry": 0.0, "isotope": "33S", "quadrupole_coupling_size_MHz": 3.62, "highest_NQR_line_MHz": 1.81}}}, "structure": {"cell": {"a": 3.461, "c": 20.199}, "sites": [["Nb", "3a", 0, 0, 0], ["H", "3a", 0, 0, 0.3254], ["Te", "3a", 0, 0, 0.5667], ["S", "3a", 0, 0, 0.7432]], "relaxed_in": "r²SCAN+rVV10", "starting_structure": "a calculated one from the Open Quantum Materials Database"}, "ground_state": {"method": "r²SCAN+rVV10", "program": "dft", "energy_above_hull_meV_per_atom": 4, "magnetic_order": "none"}, "notes_on_the_results": {"notes": ["By Löwdin's projections, Nb's d orbitals hold 4.15 electrons, and dxy + dx²−y² − (dxz + dyz)/2 − dz² is +0.03, with z along the axis of Vzz. These counts move charge from anions to cations, so they compare only between sites with like neighbours, and to about 0.03 electron. A positive imbalance makes Vzz more positive, but uneven p orbitals, which aren't counted, often outweigh it."]}, "run_times": {"this_property": ["r²SCAN+rVV10 single point with electric field gradients (4 atoms, 578 k-points): 11 s on 4 vCPUs (Intel Xeon).", "r²SCAN+rVV10 single point (4 atoms, 578 k-points): 12 s on 4 vCPUs (Intel Xeon).", "Together these used 92 vCPU-seconds."]}}